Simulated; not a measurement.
{"formula": "Ba(OH)2·H2O", "space_group": "Pmc2_1", "property": "surface energy and band edges", "of": {"face": "(0 1 1)", "terminations": ["H, with O at 0.52 Å beneath it as cut", "3 H, with O at 0.21 Å beneath it as cut"]}, "method": {"name": "r²SCAN+rVV10 on a slab", "program": "dft"}, "notes": ["The cut breaks 8.3 Ba–O (2.79 to 2.86 Å) bonds per nm², besides 11.1 H···O (1.63 to 2.23 Å) hydrogen bonds, for the two new faces together.", "The slab's two sides differ, so its energy and stress are their means, and any pair of numbers is in the order of the terminations.", "The slab is bare and stoichiometric. A learned potential (PET-OMat) chose its cut.", "The remaining notes are on the crystal's structure and ground state.", "The gap in r²SCAN+rVV10 is typically 20 to 30% too narrow, by our tests."], "caution": "Some of these results are doubtful; see the notes after them.", "values": {"mean_surface_energy_J_per_m2": null, "ionisation_energy_eV": null, "electron_affinity_eV": null}, "structure": {"cell": {"a": 3.914, "b": 6.259, "c": 6.77}, "sites": [["Ba", "2a", 0, 0.1503, 0], ["O", "2a", 0, 0.2925, 0.3934], ["O", "2b", 0.5, 0.0613, 0.7176], ["O", "2b", 0.5, 0.4717, 0.0336], ["H", "2b", 0.5, 0.1916, 0.6407], ["H", "2b", 0.5, 0.4843, 0.1759], ["H", "4c", 0.2004, 0.3732, 0.448]], "relaxed_in": "r²SCAN+rVV10", "starting_structure": "a calculated one from the Materials Project", "slab": {"atoms": 80, "thickness_A": 23.0, "surface_cell": {"a": 3.91, "b": 9.22, "gamma": 90.0}}}, "ground_state": {"method": "r²SCAN+rVV10", "program": "dft", "energy_above_hull_meV_per_atom": 0, "magnetic_order": "none"}, "notes_on_the_results": {"notes": ["As cut, the slab has an electric field inside, from a polar cut or from charge that passes between its sides, and it wasn't relaxed. Another termination of this face needn't have one. Such a field tilts a slab's levels, and makes its energy depend on its thickness. So its figures are unreliable, and none is given as a value."], "on_the_method": {"known_error": "None applies, since it gives no value."}}, "run_times": {"this_property": ["The learned potential PET-OMat, first guess at the structure, which DFT may not use (16 atoms): 13 s on 4 vCPUs (AMD EPYC).", "The learned potential PET-OMat, screening and relaxations of candidate slabs, 5 runs (at most 128 atoms): from 2.9 min (1 face) to 12 min (13 faces) on 16 vCPUs (AMD EPYC), summing to 27 min.", "r²SCAN+rVV10 relaxation in a fixed cell, 10 runs (cell with vacuum): from 15 s (32 atoms, 15 k-points, 6 steps) to 59 s (80 atoms, 6 k-points, 12 steps) on 16 vCPUs (AMD EPYC), summing to 6.7 min.", "r²SCAN+rVV10 single point, 7 runs: from 10 s (16 atoms, 72 k-points) to 25 s (32 atoms, 18 k-points, cell with vacuum) on 4 vCPUs (AMD EPYC), summing to 98 s.", "r²SCAN+rVV10 single point, 19 runs: from 10 s (64 atoms, 4 k-points, cell with vacuum) to 1.9 min (80 atoms, 84 k-points, cell with vacuum) on 16 vCPUs, summing to 9.7 min.", "r²SCAN+rVV10 single point with band energies, 5 runs (cell with vacuum): from 30 s (48 atoms, 18 k-points, bands at 26 k-points) to 99 s (128 atoms, 6 k-points, bands at 14 k-points) on 16 vCPUs (AMD EPYC), summing to 5.3 min.", "r²SCAN+rVV10 single point with band energies, 2 runs (16 atoms, bands at 1 k-point): 9 s (45 k-points) and 9 s (54 k-points) on 4 vCPUs (AMD EPYC).", "HSE06 single point with band energies (16 atoms, 45 k-points, bands at 3 k-points): 18 s on 16 vCPUs (AMD EPYC).", "HSE06 single point, 5 runs (cell with vacuum): from 25 s (32 atoms, 8 k-points) to 60 s (80 atoms, 4 k-points) on 16 vCPUs (AMD EPYC), summing to 3.7 min.", "Together these used 14 vCPU-hours.", "These runs were for 7 cuts of its faces together."]}}